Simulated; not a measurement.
{"formula": "ScRh2Al", "space_group": "P4/mmm", "property": "Bader charges", "method": {"name": "r²SCAN, with Bader's analysis of the density", "program": "our DFT code", "known_error": "In our tests on over 100 crystals, our DFT code's and VASP's mean charges of an element differed by 0.01 e in the median, and by about 0.3 e at most, in perchlorates, where our DFT code's match a calculation with all the electrons."}, "notes": ["A Bader charge is not an oxidation state: in a salt it's usually smaller, and in an alloy it also counts how the atoms share the space.", "Our own script averages the atoms' charges, and gives any maximum of the density on a bond between two like atoms of a non-metal or metalloid to those atoms.", "Electrons between the atoms, as in an electride, count as an atom's unless the density has a maximum there."], "structure": {"cell": {"a": 4.31, "c": 3.181}, "sites": [["Sc", "1a", 0, 0, 0], ["Rh", "2e", 0, 0.5, 0.5], ["Al", "1c", 0.5, 0.5, 0]], "relaxed_in": "r²SCAN", "starting_structure": "a calculated one from the Open Quantum Materials Database"}, "values": {"mean_charges_e": {"Sc": 1.57, "Rh": -1.63, "Al": 1.69}, "mean_basin_volumes_Å3": {"Sc": 9.2, "Rh": 21.4, "Al": 7.2}}, "ground_state": {"method": "r²SCAN", "program": "our DFT code", "energy_above_hull_meV_per_atom": 23, "magnetic_order": "none"}, "notes_on_the_results": {"notes": ["The remaining notes are on the crystal's structure and ground state.", "The crystal lies 23 meV per atom above another structure of this formula, one from the Materials Project in space group Fm-3m."]}, "run_times": {"this_property": ["Our DFT code, r²SCAN single point with Bader charges (4 atoms, 3,388 k-points): 21 s on 4 vCPUs (Intel Xeon)."]}}